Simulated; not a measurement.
{"film": "amorphous In–Ga oxide (In:Ga = 1:5)", "defect": "one added Cl", "series": "Added Cl atoms in amorphous In–Ga oxide (In:Ga = 1:5), from site to site", "method": "Plane-wave PAW DFT in our DFT code, at the one k-point (¼, ¼, ¼) and at the film's own fixed lattice. r²SCAN found the structures, with the middle of a smooth cutoff at 330 eV in the searches and then at 540 eV. HSE06, DD-PBE0 and HISS are single points at those structures, at 510 eV. DD-PBE0 has 1/ε∞ = 0.298 of exact exchange, by the film's calculated ε∞, and HISS is a double range-separated hybrid. An even number of electrons was relaxed without spin, and then tested for a lower magnetic state in r²SCAN, but not in the hybrids. \"HSE06, relaxed\" is no single point, but has each structure converged again in HSE06. At each charge DFT relaxed starting structures about the site. Where a first round of those gave a form of the wanted sort, with an even number of electrons, a learned potential proposed more. The lowest form of that sort was taken, which needn't be the lowest in the cell. Where hops were searched, it then settled, step by step, into any lower minimum that it reaches with its charge kept, either over less than 0.2 eV or, if that minimum is no hop away, by a way no higher than its lowest hop. The film wasn't annealed about it. Only the ion Cl⁻ was searched, between the film's atoms or in the place of an O that it pushes out. The first starts lay within about 3.5 Å of the chosen O, and were followed wherever they relaxed to. A formation energy has the Fermi level at the same method's conduction edge, counts Cl from ½Cl₂ at rest, and has Kumagai and Oba's correction for a charge's images. The edges are from a 2×2×2 mesh through Γ. Electrons that spread over more than a quarter of the atoms are the band's, and give no value. Atoms' charges and spins, lengths and harmonic wavenumbers are r²SCAN's, the last with all but the defect's own atoms held. A free energy adds the ideal gases, those atoms' modes and an O₂'s spin states, less the chosen O's three modes for each O of the film that those atoms include or replace, and no other change in the film's vibrations or edges. To see whether the glass itself had relaxed, each of r²SCAN's forms was undone and relaxed, which can miss a gain. A form one hop away wasn't, and may include one. It's the end of a hop that was recorded, and others may end lower. In, Ga and Zn count as bonded to O, F or N within 2.65, 2.35 and 2.5 Å, and to Cl within 0.35 more. Two anions are bonded within 2.1 Å, or 2.3 with Cl. A metal's count of O leaves out an added O₂. Its bond to O is broken or made if it passes that length by 0.15 Å on both sides. Coordinates are in Å from the middle of the defect's anions, or from the O that has most of a lone hole, as are a form's distances to the chosen site and to other forms. The film's change leaves out any atom that is added or taken out, with its bonds.", "film's_making": "The film is modelled by 8 cubic, periodic and stoichiometric cells of 180 atoms, with no surface and no hydrogen of their own. A learned potential cooled each from a melt, at 10 K/ps from 1,900 to 700 K, at no pressure. r²SCAN relaxed the cells to zero pressure, though a cube keeps a shear stress of about 1 GPa, and aged them: it put a vacancy (neutral, and +2) or a proton at each O, or a hydride beside each metal atom, relaxed, undid that and relaxed again, and kept any form that was over 0.04 eV lower with no O–O or metal–metal bond. A wider search can still find lower ones. A sputtered or ALD film isn't made so, and its structure may differ.", "known_errors": "At 30 sites of ten such defects in three compositions, r²SCAN's search was repeated with up to twice the starts and other random shakes. Of their 55 forms, 51 kept their energy within 0.05 eV. The other four differed by 0.3 to 0.5 eV (20 to 35% of r²SCAN's mean gap), two each way, so a search can miss a lower form. In cells four times as large, relaxed again in r²SCAN at the lower cutoff and with no new search, 55 formation energies moved by 0.13 eV, and 39 levels by 0.12 (root mean squares; both about 9% of that gap). Those of charged added O, of two holes and of two trapped electrons moved by up to 0.5. At the same structures, 16 r²SCAN levels differed in VASP by 0.04 eV, and 47 formation energies by 0.08 (root mean squares; 3 and 6% of that gap).", "lab_check": "No energy or level of this defect in an amorphous film was compared with a measurement, so those and their trends with composition are unchecked. In crystals, the enthalpies of making ZnCl₂, GaCl₃ and InCl₃ from their metals' oxides and Cl₂, with O₂ given off, were compared with measured ones, at 298 K and with r²SCAN's harmonic modes. HSE06's were 0.06 eV off for each Cl (a root mean square; 25% of these small enthalpies), within our bar of 0.2 eV, r²SCAN's 28%, DD-PBE0's 24% and HISS's 9%. HSE06's changes between metals were off by 12% of the measured changes, within our bar of 50%. None has dispersion, which would lower these open crystals, so errors may cancel there. HSE06's gap of amorphous InGaZnO₄ is 21% under measured ones, and DD-PBE0's and HISS's are 8 to 9% over.", "cell": {"atoms": "In12 Ga60 O108", "side_Å": 12.98, "film's_density_g/cm³": 5.5}, "site": "cell 8, site 99, an O that was chosen at random, apart from its cell's others", "cell's_gap_eV": {"r²SCAN": 1.92, "HSE06": 3.04, "DD-PBE0": 4.22, "HISS": 4.04, "HSE06, relaxed": 3.08}, "calculated_static_permittivity_in_the_correction": 11.8, "charges": [{"charge": "−1", "starting_structures": "45", "it_is": "a chloride ion", "its_anions": [{"atom": "Cl", "its_metals_(and_how_many_O_each_has)": "Ga at 2.33 Å (4 O), Ga at 2.67 Å (4 O)", "Bader_charge_e": -0.7}], "from_the_chosen_site_Å": 6.78, "film's_change": {"furthest_move": "O by 0.44 Å"}, "atoms_within_3.5_Å_xyz": "Cl 0.00 0.00 0.00; Ga -1.56 -1.73 -0.15; Ga 0.08 -0.96 2.50; O 0.99 0.73 2.58; O 2.80 0.81 -0.30; O -1.24 -2.12 1.63; O -1.24 -1.81 -2.03; O 0.15 2.44 -1.76; O -2.98 -0.51 -0.09; Ga 2.49 1.18 1.52; O 1.83 -1.82 -1.85; Ga -2.92 0.84 1.16; Ga 2.01 2.22 -1.27; Ga 0.35 -1.56 -2.88; Ga -1.13 3.13 -0.58; Ga 3.13 -0.79 -1.05; O 1.36 -2.27 2.19; O 1.85 2.90 0.57; O -2.33 2.50 0.66; O -2.17 0.30 2.72", "its_own_atoms'_wavenumbers_cm⁻¹": [287, 184, 128], "formation_energy_eV": {"r²SCAN": -1.22, "HSE06": -1.08, "DD-PBE0": -1.63, "HISS": -1.56, "HSE06, relaxed": -1.11}, "of_which_the_images'_correction_in_r²SCAN_eV": 0.14, "to_add_for_a_free_energy_eV": {"against": "1 bar of Cl₂", "100 °C": 0.34}}], "note_on_the_runs": "A run of rough relaxations has up to four, with the time of all and the steps of the longest.", "run_times": ["rough r²SCAN relaxations of a search, in our DFT code, 13 runs (180 to 181 atoms): 107 to 2,265 s each on 4 vCPUs (AMD EPYC, Intel Xeon).", "relaxations with a learned potential, and not DFT (181 atoms): 7 s on one shared H100.", "r²SCAN relaxation and single point, in our DFT code, 2 runs (180 to 181 atoms): 232 to 702 s each on 8 vCPUs (AMD EPYC, Intel Xeon).", "single points in HSE06, DD-PBE0, HISS, with the search for lower states, in our DFT code, 2 runs (180 to 181 atoms): 40 to 41 s each on one H100.", "HSE06 relaxation and single point, in our DFT code, 2 runs (180 to 181 atoms): 24 to 28 s each on one H100.", "r²SCAN force constants by finite differences, in our DFT code, 2 runs (180 to 181 atoms): 209 to 311 s each on 8 vCPUs (AMD EPYC).", "the molecule Cl₂ in each method, with its modes, in our DFT code (2 atoms): 158 s on 8 vCPUs (AMD EPYC).", "rough r²SCAN relaxations of a search, in our DFT code (180 atoms): 34 s on 8 vCPUs (AMD EPYC).", "single points in r²SCAN, HSE06, DD-PBE0, HISS, with the search for lower states, in our DFT code (180 atoms): 133 s on one H100.", "single points in HSE06, with the search for lower states, in our DFT code (180 atoms): 40 s on one H100."]}